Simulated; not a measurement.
{"formula": "NiCu6Zn12", "space_group": "R-3", "property": "orbital make-up of the electronic states", "method": {"name": "r²SCAN, with Löwdin's projections of the states", "program": "our DFT code", "known_error": "In our tests on 61 crystals, our DFT code and VASP agreed within 0.05 eV on a centre and 1 point on a share nine times in ten, but another choice of orbitals often changes a share by 10 to 60% of itself, and typically moves a centre by 0.1 eV, or by 0.3 for an early metal's d and 0.7 for a metal's p."}, "notes": ["Our DFT code projects the states on free atoms' orbitals, made orthogonal by Löwdin's method, and our own script averages over energy, so counts and shares are approximate.", "A shell's centre is the mean energy of the middle 80% of its filled states, over all its element's atoms, and its marks are the means around their 10% and 90% points. Its count includes its share of the bonds, so a formally empty shell has one too.", "In our tests against measurement (in arXiv:1505.05245 and arXiv:2007.11150), r²SCAN put the d states of Zn and Cd 1.6 to 3.2 eV too high.", "Energies are from the Fermi level, and states are counted down to −12 eV, or −17 for Zn 3d. A shell may have gaps between its marks, so its centre is a mean and needn't be a level. Weight in a distant band can pull a mark far out, and the centre too.", "Densities of states are of both spins, and are converged to about 5%, except beside narrow peaks and in dips. Those at the Fermi level are averaged over about 0.1 eV, so beside a steep edge they take in its tail."], "caution": "Some of these results are doubtful; see the notes after them.", "structure": {"cell": {"a": 8.89, "c": 10.862}, "sites": [["Ni", "3a", 0, 0, 0], ["Cu", "18f", 0.0247, 0.4346, 0.7029], ["Zn", "18f", 0.0333, 0.1848, 0.8171], ["Zn", "18f", 0.061, 0.8477, 0.4116]], "relaxed_in": "r²SCAN", "starting_structure": "a calculated one from the Alexandria database"}, "values": {"filled_shells": {"Ni 3d": {"electrons_per_atom": 9.1, "centre_eV": -1.73, "lower_mark_eV": -3.7, "upper_mark_eV": -0.7}, "Cu 3d": {"electrons_per_atom": 9.8, "centre_eV": -3.39, "lower_mark_eV": -4.5, "upper_mark_eV": -2.4}, "Zn 3d": {"electrons_per_atom": 10.0, "centre_eV": -7.74, "lower_mark_eV": -8.3, "upper_mark_eV": -7.1}}, "states_at_the_fermi_level_per_eV_per_atom": 0.28, "mean_states_per_eV_per_atom_in_ranges_from_the_fermi_level": {"−1.5 to 0 eV": 0.41, "−0.3 to 0 eV": 0.28, "0 to 0.3 eV": 0.28, "0 to 1.5 eV": 0.21}, "shares_at_the_fermi_level_percent": {"Ni 3d": 11, "Cu 3d": 9, "Zn 3d": 1, "the rest": 79}, "states_at_the_fermi_level_per_eV_per_atom_of_its_element": {"Ni 3d": 0.59, "Cu 3d": 0.076, "Zn 3d": 0.005}}, "ground_state": {"method": "r²SCAN", "program": "our DFT code", "energy_above_hull_meV_per_atom": 33, "magnetic_order": "none"}, "notes_on_the_results": {"notes": ["Within 1.5 eV of the Fermi level the density of states, per eV and atom and averaged over about 0.1 eV, is highest (0.58) at −1.10 eV. Within 1.5 eV of the Fermi level it is lowest (0.14) at +1.00 eV.", "The rest of the states lies in shells that aren't named, such as most elements' outer s, or in no orbital, as between the atoms. At the Fermi level it is so large that the named shells are a poor description. Most metals' empty p shells aren't projected on, so their neighbours' counts and shares take in part of that weight."]}, "run_times": {"this_property": ["Our DFT code, r²SCAN single point with density of states (19 atoms, 6×6×6 k-mesh, 11×11×11 k-mesh for the density of states): 50 s on 16 vCPUs (AMD EPYC)."]}}